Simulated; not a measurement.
{"formula": "SrZrN2", "space_group": "I4_1/amd", "property": "band gap", "method": {"name": "HSE06, without phonons or spin–orbit coupling, but for the values that name the coupling", "program": "dft", "known_error": "In our tests on 27 semiconductors to which it gave under 1 eV, HSE06 missed the measured gap by 0.2 eV on average."}, "notes": ["HSE06's band edges were sought on its k-mesh, at points where the ground state's bands lie at or near their edges, and where its own levels pointed to a narrower gap. So a place that symmetry doesn't fix is usually taken from those bands, and is only rough.", "The change that spin–orbit coupling makes to the gap is from HSE06 made self-consistent with it.", "Coordinates of k are in the reciprocal axes of the conventional cell."], "caution": "The crystal's structure or ground state is in some doubt; see the notes after the results.", "values": {"band_gap_eV": 0.74, "gap_type": "indirect, but nearly direct", "valence_top_at": "near k = (0, 0, 0.26)", "conduction_bottom_at": "Γ", "least_direct_gap_eV": 0.77, "least_direct_gap_at": "Γ", "band_gap_with_spin_orbit_eV": 0.7, "least_direct_gap_with_spin_orbit_eV": 0.72}, "structure": {"origin_choice": 2, "cell": {"a": 4.9, "c": 9.833}, "sites": [["Sr", "4a", 0, 0.75, 0.125], ["Zr", "4b", 0, 0.25, 0.375], ["N", "8e", 0, 0.25, 0.1536]], "relaxed_in": "r²SCAN", "starting_structure": "a guess, made by putting other elements into another crystal's structure, and relaxing or resizing it with learned potentials"}, "ground_state": {"method": "r²SCAN", "program": "dft", "energy_above_hull_meV_per_atom": 212, "band_gap_eV": 0.2, "magnetic_order": "none"}, "notes_on_the_results": {"notes": ["At their nearest, the two edges' k-points lie 0.17 Å⁻¹ apart.", "The remaining notes are on the crystal's structure and ground state.", "The crystal lies 212 meV per atom above another structure of this formula, one from the Materials Project in space group P4/nmm.", "Another structure of this formula, one from the Materials Project in space group R-3m, lies 208 meV per atom below the crystal."]}, "run_times": {"this_property": ["HSE06 single point with band energies, 2 runs (8 atoms, 147 k-points): 14 s (bands at 3 k-points) and 16 s (bands at 4 k-points) on 16 vCPUs (AMD EPYC).", "r²SCAN+SOC single point with band energies (8 atoms, 5×5×5 k-mesh, with a search for the band edges over many further k-points): 5 s on 16 vCPUs (AMD EPYC).", "HSE06+SOC single point with band energies, 2 runs (8 atoms, 147 k-points): 1.7 min (bands at 3 k-points) and 1.9 min (bands at 2 k-points) on 16 vCPUs (AMD EPYC).", "Together these used 68 vCPU-minutes."]}}